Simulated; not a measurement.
{"formula": "CaAgF3", "space_group": "Pnma", "property": "electric field gradients and quadrupole couplings", "method": {"name": "r²SCAN", "program": "dft", "known_error": "In our tests on 74 crystals, 83 quadrupole couplings of various elements lay typically 10% from the measured ones, and within 25% four times in five, though small ones can be far off."}, "notes": ["The gradients are for atoms at rest. Vzz is the tensor's principal value of largest size. A coupling is the size of eQVzz/h, for the isotope's tabulated quadrupole moment Q (Stone, IAEA, INDC(NDS)-0833, 2021). A site's number counts its element's sites in the structure's order.", "The remaining notes are on the crystal's structure and ground state.", "r²SCAN puts Cu's and Ag's filled d levels too high, so such a compound's gap is typically 1 to 2 eV too narrow, and can close."], "caution": "The crystal's structure or ground state is in some doubt; see the notes after the results.", "structure": {"cell": {"a": 6.073, "b": 8.446, "c": 5.868}, "sites": [["Ag", "4c", 0.0586, 0.25, 0.4802], ["Ca", "4a", 0, 0, 0], ["F", "4c", 0.437, 0.25, 0.6233], ["F", "8d", 0.1949, 0.5675, 0.6907]], "relaxed_in": "r²SCAN", "starting_structure": "a calculated one from the Alexandria database"}, "values": {"sites": {"Ag": {"Vzz_1e21_V_per_m2": -4.46, "asymmetry": 0.27}, "Ca": {"Vzz_1e21_V_per_m2": 1.28, "asymmetry": 0.05, "Vzz_axis": "at 68° to its shortest bond (to F)", "isotope": "43Ca", "quadrupole_coupling_size_MHz": 1.27, "highest_NQR_line_MHz": 0.271}, "F1": {"Vzz_1e21_V_per_m2": 3.1, "asymmetry": 0.07}, "F2": {"Vzz_1e21_V_per_m2": 1.76, "asymmetry": 0.24}}}, "ground_state": {"method": "r²SCAN", "program": "dft", "energy_above_hull_meV_per_atom": 69, "magnetic_order": "none"}, "notes_on_the_results": {"notes": ["Among the atoms of Ca, Vzz lies along 4 different directions.", "The remaining notes are on the crystal's structure and ground state.", "Only estimates put some other structures of this formula higher, so one may still be lower. They rest partly on a stored DFT result in the DFT code's r²SCAN+rVV10, shifted by a fit to the scale of the DFT code's r²SCAN, and partly on a structure that a learned potential relaxed, and DFT didn't."]}, "run_times": {"this_property": ["r²SCAN single point with electric field gradients (20 atoms, 144 k-points): 19 s on 4 vCPUs (AMD EPYC)."]}}